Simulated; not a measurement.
{"formula": "Cs7Ca4(N3)15", "space_group": "P-1", "property": "refractive index and optical absorption", "method": {"name": "r²SCAN by independent particles, moved to HSE06's gap, without excitons, local fields, phonons or spin–orbit coupling", "program": "dft", "known_error": "In our tests on 54 crystals with direct gaps over 1.2 eV, it missed the refractive index measured below the gap by 3% on average, while Abbe numbers were about a quarter too high, and absorption near the edge was often only half the measured."}, "notes": ["Local fields, which are strong in a molecule or a molecular ion, would lower the index most along its bonds, and can halve the birefringence.", "Coordinates of k are in the reciprocal axes of the conventional cell.", "The remaining notes are on the crystal's structure and ground state.", "r²SCAN makes azides too stable beside N₂. So an azide can seem stable though the real one would release energy by giving off N₂.", "The gap in r²SCAN is typically 20 to 30% too narrow, by our tests."], "values": {"refractive_index_at_long_wavelengths": 1.78, "electronic_permittivity": 3.17, "refractive_index_at_589_nm": 1.82, "refractive_index_at_589_nm_by_polarisation": {"at 51° from c": 1.61, "at 32° from a": 1.76, "at 26° from b": 2.07}, "birefringence_at_long_wavelengths": 0.415, "birefringence_at_589_nm": 0.455, "abbe_number": 26, "onset_of_direct_absorption_at_1_per_μm_eV": 5.45, "onset_above_band_gap_eV": 0.16, "onset_of_direct_absorption_at_10_per_μm_eV": 5.63, "direct_absorption_at_589_nm_per_μm": 0, "efficiency_of_an_ideal_solar_cell_0.5_μm_thick_by_direct_absorption_percent": 0.0}, "structure": {"cell": {"a": 9.247, "b": 10.878, "c": 11.678, "alpha": 93.18, "beta": 107.72, "gamma": 113.31}, "sites": [["Cs", "1a", 0, 0, 0], ["Cs", "2i", 0.0707, 0.4703, 0.8147], ["Cs", "2i", 0.2326, 0.3727, 0.4833], ["Cs", "2i", 0.3502, 0.9566, 0.7749], ["Ca", "2i", 0.2577, 0.9611, 0.3819], ["Ca", "2i", 0.4315, 0.5414, 0.1472], ["N", "1b", 0, 0, 0.5], ["N", "2i", 0.0107, 0.7562, 0.8113], ["N", "2i", 0.0452, 0.1021, 0.7513], ["N", "2i", 0.0651, 0.3048, 0.1303], ["N", "2i", 0.128, 0.7506, 0.4512], ["N", "2i", 0.144, 0.0517, 0.5149], ["N", "2i", 0.1398, 0.3661, 0.0704], ["N", "2i", 0.152, 0.6879, 0.5287], ["N", "2i", 0.1629, 0.1997, 0.755], ["N", "2i", 0.1714, 0.6257, 0.6057], ["N", "2i", 0.2179, 0.8433, 0.1773], ["N", "2i", 0.2548, 0.7685, 0.1296], ["N", "2i", 0.2804, 0.298, 0.758], ["N", "2i", 0.2902, 0.6933, 0.0807], ["N", "2i", 0.3713, 0.1642, 0.3064], ["N", "2i", 0.4055, 0.1441, 0.0235], ["N", "2i", 0.413, 0.2797, 0.302], ["N", "2i", 0.4095, 0.6528, 0.3502], ["N", "2i", 0.4562, 0.262, 0.0348], ["N", "2i", 0.45, 0.7677, 0.3876], ["N", "2i", 0.4537, 0.3958, 0.2995], ["N", "2i", 0.4896, 0.8835, 0.4256], ["N", "2i", 0.491, 0.6177, 0.9556]], "relaxed_in": "r²SCAN", "starting_structure": "a measured one from the Crystallography Open Database"}, "ground_state": {"method": "r²SCAN", "program": "dft", "energy_above_hull_meV_per_atom": 39, "magnetic_order": "none"}, "notes_on_the_results": {"notes": ["Every transition is moved up by 0.89 eV, which makes the least direct gap 5.33 eV, as in HSE06. The band gap in HSE06 is 5.29 eV, and without phonons nothing is absorbed between the two.", "The transition across r²SCAN's least direct gap, at a point near k = (0.22, −0.3, 0.39), is weak: its Kane energy 2|p|²/m is 0.03 eV, as a mean over polarisations. The first transition at that point whose mean Kane energy is 1 eV or more lies 0.54 eV higher.", "Some polarisation reaches 1 per μm at 5.35 eV, and at 5.46 eV all of them do, a spread of 0.11 eV. The first polarisation lies at 53° from b and the last along c, 82° apart. In between, the strongest absorption falls back to 0.78 per μm, at 5.41 eV.", "Up to 12 eV, the mean ε₂, smoothed by 0.1 eV, has a peak of 9.2 at 6.7 eV.", "The onsets share the error of HSE06's gap. In our tests on crystals other than halides to which it gave 4 to 6 eV, HSE06 missed 14 measured band gaps by 0.4 eV on average, nearly always too narrow, and 28 edges of absorption by as much, either way."]}, "run_times": {"this_property": ["HSE06 single point with band energies (56 atoms, 4 k-points, bands at 9 k-points): 52 s on 32 vCPUs (AMD EPYC).", "r²SCAN single point with independent-particle optics (56 atoms, 3×3×3 k-mesh, 382 bands, k·p interpolation between the k-points): 1.9 min on 16 vCPUs (AMD EPYC).", "r²SCAN single point with independent-particle optics (56 atoms, 3×3×3 k-mesh, 1 k-point for the optics, 127 empty bands): 52 s on 16 vCPUs (AMD EPYC).", "Together these used 71 vCPU-minutes."]}}